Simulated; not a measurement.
{"formula": "Pd6Al", "space_group": "R-3m", "property": "optical response and colour of a metal", "method": {"name": "r²SCAN", "program": "dft", "known_error": "In our tests on 21 metals, its reflectance near 633 nm missed the measured one by 4 percentage points in the median, but by 19 to 28 in copper, TiN and AuAl₂, and in an earlier test by 38 in VN."}, "notes": ["The spectrum is that of independent particles, without local fields or spin–orbit coupling. The free electrons' damping isn't calculated, but taken as 0.1 eV. The transitions between bands are smeared by 0.1 eV, and their lifetimes, which would smooth peaks and dips, are left out.", "A reflectance is a flat surface's at normal incidence, and the colour is that of its mirror reflection in daylight. They and ε are means over polarisations. The film is free-standing and has that mean ε, and the sunlight is AM1.5G. The sphere is far smaller than the wavelength, and a value for a range is a mean over photon energy.", "The lowest plasmon is taken as the first energy at which ε₁ rises through zero with an ε₂ under 2, or under 5 if that zero is sharp."], "structure": {"cell": {"a": 4.379, "c": 18.719}, "sites": [["Pd", "6c", 0, 0, 0.1382], ["Pd", "6c", 0, 0, 0.2888], ["Pd", "6c", 0, 0, 0.4301], ["Al", "3a", 0, 0, 0]], "relaxed_in": "r²SCAN", "starting_structure": "a calculated one from the Alexandria database"}, "values": {"unscreened_plasma_energy_of_free_electrons_eV": 4.28, "least_unscreened_plasma_energy_over_polarisations_eV": 4.11, "polarisation_of_plasmon_and_onset": "along c", "lowest_plasmon_eV": null, "interband_onset_eV": null, "reflectance_percent": {"450 nm": 55, "550 nm": 61, "633 nm": 64, "650 nm": 65}, "permittivity_at_633_nm": {"ε1": -9.6, "ε2": 18}, "interband_ε2": {"0.5 eV": 118, "0.75 eV": 47, "1 eV": 38, "1.25 eV": 29, "1.5 eV": 24, "2 eV": 17, "3 eV": 10, "5 eV": 5.4}, "plasmonic_quality_−ε1/ε2_at_633_nm": 0.53, "colour_CIELAB": {"L*": 83, "a*": 0, "b*": 5, "C*": 5}, "sunlight_absorbed_by_an_opaque_piece_percent": 32, "daylight_through_a_10_nm_film_percent": 27, "width_of_hyperbolic_range_eV": 0.0, "absorption_of_a_small_sphere_in_water_um2_per_um3": {"400 to 700 nm": 19, "700 to 1350 nm": 4.4}, "mean_interband_ε2_from_800_to_2500_nm": 44}, "ground_state": {"method": "r²SCAN", "program": "dft", "energy_above_hull_meV_per_atom": 78, "magnetic_order": "none"}, "notes_on_the_results": {"notes": ["The free electrons' plasma energy is 4.28 eV (4.1 across c and 4.6 along c). The plasmon is given for light polarised along c, where the crystal conducts best. That polarisation's ε₁ first rises through zero at 7.01 eV, but with an ε₂ of 3.2 that is too damped to count as a plasmon. With such a loss a zero counts only if its width is under a fifth of its energy, and this one's width is more than that energy. That polarisation has no plasmon up to 24 eV.", "For light polarised along c, the ε₂ of the transitions between bands is already over 1 at 0.3 eV, the lowest energy that is looked at, so no onset is given.", "The absorption of a small sphere of it in water has no strong, clear peak between 0.5 and 5 eV, but rises to 84 μm² per μm³ by 5 eV. The sphere's plasmon needs ε₁ near −3.5 and a small ε₂.", "From 6.51 eV to 7.00 eV, ε₁ is negative for one polarisation and positive for another. But to count as hyperbolic it has to be larger in size than ε₂ in both, and no such range is 0.05 eV wide. Within that stretch it comes nearest at 6.76 eV, where ε is 0.26 + 3.4i across c and −0.31 + 3.5i along c."]}, "run_times": {"this_property": ["r²SCAN single point with independent-particle optics (7 atoms, 675 k-points, 119 bands, k·p interpolation between the k-points): 1.9 min on 4 vCPUs (Intel Xeon)."]}}